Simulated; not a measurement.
{"formula": "La2CoRu", "space_group": "P2_1/m", "property": "altermagnetism and spin splitting", "method": {"name": "r²SCAN", "program": "dft", "known_error": "Its classing of a given order agreed with a second analysis for all 137 antiferromagnets in our tests, so it is as sure as the calculated order and structure."}, "notes": ["These values belong to the calculated collinear order, which may well not be the real one, and another order would have others.", "The remaining notes are on the crystal's structure and ground state.", "r²SCAN puts the magnetic metals Cr, Fe and Co too low in energy beside many of their compounds, so one that has been made can seem unstable, most of all where that element is among its competing phases.", "r²SCAN can give a metal moments that are too large, or that the real one lacks, and can choose the wrong order."], "structure": {"cell": {"a": 6.213, "b": 4.085, "c": 8.548, "beta": 113.83}, "sites": [["La", "2e", 0.2044, 0.25, 0.4264], ["La", "2e", 0.7113, 0.25, 0.9331], ["Co", "2e", 0.6743, 0.25, 0.2765], ["Ru", "2e", 0.1608, 0.25, 0.7773]], "relaxed_in": "r²SCAN", "starting_structure": "a calculated one from the Alexandria database"}, "values": {"is_altermagnet": false, "largest_spin_moment_within_a_sphere_μB": 1.67}, "ground_state": {"method": "r²SCAN", "program": "dft", "energy_above_hull_meV_per_atom": 165, "magnetic_order": "antiferromagnetic"}, "notes_on_the_results": {"notes": ["In the calculated order, spins are parallel out to 4.79 Å, and opposed in all of the Co–Co pairs at 5.49 Å and in all at 6.21 Å. The real crystal's pattern can be another.", "It isn't an altermagnet, since a translation takes one spin's atoms to the other's, which makes the two spins' bands the same at every k-point. None of the orders that were searched is one."]}}